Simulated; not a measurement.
{"formula": "BaY2CuO5", "space_group": "Pnma", "property": "relaxed structure and ground state", "method": {"name": "PBE", "program": "dft", "in_general": "The crystal is relaxed with density functional theory in a plane-wave PAW code, using PBE, a GGA functional, with spin. DFT starts from a learned potential's guess (PET-MAD or PET-OMat) where that lies near the starting structure, and from the starting structure too where the guess goes far. A few collinear magnetic orders are tried wherever a moment survives, and the relaxation keeps the starting symmetry unless such an order lowers it. All this is at 0 K, for perfectly ordered crystals, without zero-point energy, spin–orbit coupling, a Hubbard U or long-range dispersion forces."}, "values": {"volume_Å3_per_atom": 14.01, "density_g_per_cm3": 6.04, "formation_energy_eV_per_atom": -2.689, "band_gap_eV": 0.86, "least_direct_gap_eV": 0.87, "magnetic_order": "antiferromagnetic", "net_spin_moment_μB_per_formula_unit": 0.0, "largest_atomic_spin_moment_μB": 0.54}, "structure": {"cell": {"a": 12.23, "b": 5.695, "c": 7.239}, "sites": [["Ba", "4c", 0.0949, 0.25, 0.0677], ["Y", "4c", 0.2133, 0.25, 0.6125], ["Y", "4c", 0.4262, 0.25, 0.8959], ["Cu", "4c", 0.3389, 0.25, 0.2805], ["O", "4c", 0.4013, 0.25, 0.5838], ["O", "8d", 0.0683, 0.506, 0.6611], ["O", "8d", 0.2282, 0.0039, 0.3546]], "relaxed_in": "PBE", "starting_structure": "a measured one from the Crystallography Open Database", "before_relaxation": {"space_group": "Pnma", "cell": {"a": 12.179, "b": 5.659, "c": 7.132}, "sites": [["Ba", "4c", 0.0952, 0.25, 0.0698], ["Y", "4c", 0.2118, 0.25, 0.6163], ["Y", "4c", 0.4261, 0.25, 0.8958], ["Cu", "4c", 0.3406, 0.25, 0.2873], ["O", "4c", 0.3996, 0.25, 0.5801], ["O", "8d", 0.0675, 0.5072, 0.6655], ["O", "8d", 0.2276, 0.0044, 0.3562]]}}, "measured": ["Measured at 293 K: a = 12.179 Å, b = 5.659 Å and c = 7.132 Å (Hsu et al., Acta Crystallographica B, 1996; COD 2101545). The relaxed volume is 2.6% larger. In the measured cell, the relaxed fractional coordinates put every atom within 0.06 Å of its measured place."], "notes_on_the_results": {"notes": ["Relaxed BaY₂CuO₅: space group Pnma, 36 atoms in the primitive cell, 14.01 Å³ per atom, 6.04 g/cm³", "Neighbours: Ba has 11 O at 2.61 to 3.30 Å. Y1 has 7 O at 2.31 to 2.38 Å. Y2 has 7 O at 2.28 to 2.40 Å and 1 Cu at 2.98 Å. Cu has 5 O (2 at 1.99, 2 at 2.02 and 1 at 2.32 Å) and 2 Y at 2.85 and 2.98 Å [CuO₅ square pyramid]. O1 has 2 Y at 2.28 and 2.31 Å, 1 Cu at 2.32 Å and 3 Ba (1 at 2.61 and 2 at 2.85 Å). O2 and O3 have 1 Cu at 1.99 to 2.02 Å, 3 Y at 2.31 to 2.40 Å and 2 Ba at 2.99 to 3.30 Å. The shortest Y–Y distance is 3.31 Å, Ba–Cu 3.32 Å, Ba–Y 3.60 Å and Ba–Ba 3.80 Å.", "Formation energy: −2.689 eV per atom, from bcc Ba (space group Im-3m), hcp Y (space group P6_3/mmc), fcc Cu (space group Fm-3m) and O₂ molecules.", "Magnetism: antiferromagnetic, with no net moment. Spins are opposed in half of the Cu–Cu pairs at 5.09 Å and in all at 5.69 Å. The spins form alternating (011) layers, 4.5 Å apart. The moments within atomic spheres, whose radii are about 0.4 of each atom's shortest bond and so grow with it, are Cu ±0.54, O2 ±0.09, O3 ±0.09 μB.", "This is the lowest state found from 14 collinear starts. On the structure relaxed from parallel spins, rougher runs with fewer k-points give the states these energies in meV per Cu, by the share of Cu–Cu pairs that are opposed: this order (half at 5.09 Å, half at 5.81 Å, none at 6.13 Å and all at 7.24 Å), −17.1; half at 5.09 Å, half at 5.81 Å, none at 6.13 Å and none at 7.24 Å, −17.1; none at 5.09 Å, all at 5.81 Å, all at 6.13 Å and none at 7.24 Å, −13.6; half at 5.09 Å, half at 5.81 Å, half at 6.13 Å and all at 7.24 Å, −12.0; all at 5.09 Å, none at 5.81 Å, all at 6.13 Å and none at 7.24 Å, −11.0; parallel, 0. With the full k-points, and relaxed only where that promised a gain, this state lies 17.6 meV per Cu below parallel spins. Relaxing this order promised next to no gain, so its structure is the one to which the parallel start relaxed. The list leaves out further states, from −12.0 up.", "Band gap (PBE): 0.86 eV, indirect. The least direct gap is 0.87 eV. That is in the zone of the magnetic cell, which is twice as large as the crystal's primitive cell and folds its bands."]}, "run_times": {"this_calculation": ["The learned potential PET-MAD, first guess at the structure, which DFT may not use (36 atoms): 17 s on 4 vCPUs (AMD EPYC).", "PBE single point, 9 runs (36 atoms): from 21 s (32 k-points, spin-polarised, light settings) to 1.9 min (24 k-points, spin-polarised, light settings) on 4 vCPUs, summing to 8.9 min.", "PBE single point, 14 runs (spin-polarised): from 8 s (36 atoms, 24 k-points, light settings) to 43 s (72 atoms, 16 k-points, light settings) on 16 vCPUs, summing to 6.5 min.", "PBE relaxation (36 atoms, 40 k-points, spin-polarised, 6 steps): 34 s on 16 vCPUs (Intel Xeon).", "PBE single point with band energies, 3 runs (72 atoms, 48 k-points, spin-polarised): from 57 s (bands at 10 k-points) to 2.5 min (bands at 48 k-points) on 16 vCPUs (Intel Xeon), summing to 5.7 min.", "Together these used 4.0 vCPU-hours."]}}